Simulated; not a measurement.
{"formula": "Ag2MgSiS4", "space_group": "I-4", "property": "refractive index and optical absorption", "method": {"name": "r²SCAN by independent particles, moved to HSE06's gap, without excitons, local fields, phonons or spin–orbit coupling", "program": "dft", "known_error": "In our tests on 54 crystals with direct gaps over 1.2 eV, it missed the refractive index measured below the gap by 3% on average, while Abbe numbers were about a quarter too high, and absorption near the edge was often only half the measured."}, "notes": ["The onsets share the error of HSE06's gap. In our tests on 80 compounds of Cu or Ag, HSE06 missed the measured gap by 0.35 eV on average, and was usually too narrow.", "The remaining notes are on the crystal's structure and ground state.", "r²SCAN puts Cu's and Ag's filled d levels too high, so such a compound's gap is typically 0.6 to 1.1 eV too narrow, and can close."], "values": {"refractive_index_at_long_wavelengths": 2.27, "electronic_permittivity": 5.13, "refractive_index_at_589_nm": 2.37, "refractive_index_at_589_nm_by_polarisation": {"across c": 2.39, "along c": 2.32}, "birefringence_at_long_wavelengths": 0.053, "birefringence_at_589_nm": 0.061, "abbe_number": 17, "onset_of_direct_absorption_at_1_per_μm_eV": 3.31, "onset_above_band_gap_eV": 0.38, "onset_of_direct_absorption_at_10_per_μm_eV": 4.16, "direct_absorption_at_589_nm_per_μm": 0, "efficiency_of_an_ideal_solar_cell_0.5_μm_thick_by_direct_absorption_percent": 2.1}, "structure": {"cell": {"a": 5.713, "c": 10.619}, "sites": [["Ag", "2a", 0, 0, 0], ["Ag", "2c", 0, 0.5, 0.25], ["Mg", "2b", 0, 0, 0.5], ["Si", "2d", 0, 0.5, 0.75], ["S", "8g", 0.2089, 0.276, 0.6348]], "relaxed_in": "r²SCAN", "starting_structure": "a calculated one from the Alexandria database"}, "ground_state": {"method": "r²SCAN", "program": "dft", "energy_above_hull_meV_per_atom": 6, "magnetic_order": "none"}, "notes_on_the_results": {"notes": ["Every transition is moved up by 0.68 eV, which makes the least direct gap 3.18 eV, as in HSE06. The band gap in HSE06 is 2.93 eV, and without phonons nothing is absorbed between the two.", "The transition across r²SCAN's least direct gap, at Γ, is allowed: its Kane energy 2|p|²/m is 1.7 eV, as a mean over polarisations (0.00 across c and 5.0 along c).", "Some polarisation reaches 1 per μm at 3.20 eV, and at 3.36 eV all of them do, a spread of 0.16 eV. By axis, it is first reached at 3.36 eV across c and 3.20 eV along c.", "Up to 10 eV, the mean ε₂, smoothed, has peaks of 7.0 at 5.6 eV and 8.0 at 8.0 eV.", "Sunlight (AM1.5G) offers 2.2 mA/cm² above the band gap of 2.93 eV, of which a film 500 nm thick on a mirror, with no reflection at its front, absorbs 0.9. With only the radiative loss of a perfect absorber with that gap, a film's efficiency would be 2.1%."]}, "run_times": {"this_property": ["HSE06 single point with band energies (8 atoms, 4×4×4 k-mesh, bands at 1 k-point): 20 s on 16 vCPUs (AMD EPYC).", "r²SCAN single point with independent-particle optics, 2 runs (8 atoms, 5×5×5 k-mesh): 19 s (1 k-point for the optics, 16 empty bands) and 2.2 min (34 empty bands) on 4 vCPUs (AMD EPYC).", "Together these used 15 vCPU-minutes."]}}